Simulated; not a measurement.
{"formula": "Sc3Ni8Ge", "space_group": "R3m", "property": "orbital make-up of the electronic states", "method": {"name": "r²SCAN, with Löwdin's projections of the states", "program": "our DFT code", "known_error": "In our tests on 61 crystals, our DFT code and VASP agreed within 0.05 eV on a centre and 1 point on a share nine times in ten, but another choice of orbitals often changes a share by 10 to 60% of itself, and typically moves a centre by 0.1 eV, or by 0.3 for an early metal's d and 0.7 for a metal's p."}, "notes": ["Our DFT code projects the states on free atoms' orbitals, made orthogonal by Löwdin's method, and our own script averages over energy, so counts and shares are approximate.", "A shell's centre is the mean energy of the middle 80% of its filled states, over all its element's atoms, and its marks are the means around their 10% and 90% points. Its count includes its share of the bonds, so a formally empty shell has one too.", "Energies are from the Fermi level, and states are counted down to −12 eV, or −17 for Sc 3d, Ge 4s and Ge 4p. A shell may have gaps between its marks, so its centre is a mean and needn't be a level. Weight in a distant band can pull a mark far out, and the centre too.", "Densities of states are of both spins, and are converged to about 5%, except beside narrow peaks and in dips. Those at the Fermi level are averaged over about 0.1 eV, so beside a steep edge they take in its tail.", "The rest of the states lies in shells that aren't named, such as most elements' outer s, or in no orbital, as between the atoms. Most metals' empty p shells aren't projected on, so their neighbours' counts and shares take in part of that weight.", "The d shell of Sc is wide enough to take in part of the neighbours' states, so its weight in the filled states and at the Fermi level can be too high."], "structure": {"cell": {"a": 4.814, "c": 23.431}, "sites": [["Sc", "3a", 0, 0, 0], ["Sc", "3a", 0, 0, 0.1288], ["Sc", "3a", 0, 0, 0.5141], ["Ni", "3a", 0, 0, 0.3161], ["Ni", "3a", 0, 0, 0.8166], ["Ni", "9b", 0.1659, 0.8341, 0.4005], ["Ni", "9b", 0.1674, 0.8326, 0.9], ["Ge", "3a", 0, 0, 0.6417]], "relaxed_in": "r²SCAN", "starting_structure": "a calculated one from the Alexandria database"}, "values": {"filled_shells": {"Sc 3d": {"electrons_per_atom": 2.0, "centre_eV": -2.44, "lower_mark_eV": -4.8, "upper_mark_eV": -0.5}, "Ni 3d": {"electrons_per_atom": 8.9, "centre_eV": -2.05, "lower_mark_eV": -3.6, "upper_mark_eV": -0.7}, "Ge 4s": {"electrons_per_atom": 1.5, "centre_eV": -9.21, "lower_mark_eV": -10.4, "upper_mark_eV": -3.1}, "Ge 4p": {"electrons_per_atom": 3.1, "centre_eV": -4.07, "lower_mark_eV": -6.3, "upper_mark_eV": -1.0}}, "states_at_the_fermi_level_per_eV_per_atom": 0.75, "mean_states_per_eV_per_atom_in_ranges_from_the_fermi_level": {"−1.5 to 0 eV": 1.58, "−0.3 to 0 eV": 1.01, "0 to 0.3 eV": 0.7, "0 to 1.5 eV": 0.66}, "shares_at_the_fermi_level_percent": {"Ni 3d": 60, "Sc 3d": 17, "Ge 4p": 6, "the rest": 16}, "states_at_the_fermi_level_per_eV_per_atom_of_its_element": {"Sc 3d": 0.51, "Ni 3d": 0.68, "Ge 4s": 0.036, "Ge 4p": 0.53}}, "ground_state": {"method": "r²SCAN", "program": "our DFT code", "energy_above_hull_meV_per_atom": 69, "magnetic_order": "none"}, "notes_on_the_results": {"notes": ["Within 1.5 eV of the Fermi level the density of states, per eV and atom and averaged over about 0.1 eV, is highest (3.00) at −1.15 eV. It stays above half of that from −1.38 to −0.73 eV. Within 1.5 eV of the Fermi level it is lowest (0.38) at +0.50 eV."]}, "run_times": {"this_property": ["Our DFT code, r²SCAN single point with density of states (12 atoms, 9×9×9 k-mesh, 16×16×16 k-mesh for the density of states): 1.7 min on 16 vCPUs (Intel Xeon)."]}}